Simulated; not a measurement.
{"formula": "Pu3B2N4", "space_group": "Immm", "property": "band gap", "method": {"name": "HSE06, without phonons or spin–orbit coupling", "program": "dft", "known_error": "In our tests HSE06 left no gap in two magnets that are measured to have one of about 1 eV or more."}, "notes": ["The calculation keeps the crystal's symmetry, so it could miss a gap that needs orbitals or charges to order, or atoms to pair.", "The remaining notes are on the crystal's structure and ground state.", "A partly filled 5f shell has several states in r²SCAN, and a calculation can end in one that is up to 0.1 eV per atom above the lowest, with another gap and another ranking of the magnetic orders. In our tests, r²SCAN's volumes for metals with moments on plutonium ran from 6% too small to 10% too large.", "The ground state's moments on plutonium are the spins alone, without the orbital moments that spin–orbit coupling brings. The real moments on plutonium, and their order, may be quite different, and in many such metals they vanish.", "DFT can miss strong correlation in the 5f bands of plutonium, so the real states at the Fermi level may be quite different.", "r²SCAN can give a metal moments that are too large, or that the real one lacks, and can choose the wrong order."], "caution": "The crystal's structure or ground state is in some doubt; see the notes after the results.", "structure": {"cell": {"a": 3.488, "b": 6.134, "c": 10.504}, "sites": [["Pu", "2a", 0, 0, 0], ["Pu", "4j", 0.5, 0, 0.3014], ["B", "4h", 0, 0.143, 0.5], ["N", "8l", 0, 0.2612, 0.3778]], "relaxed_in": "r²SCAN", "starting_structure": "a calculated one from the Alexandria database"}, "values": {"band_gap_eV": 0.0}, "ground_state": {"method": "r²SCAN", "program": "dft", "energy_above_hull_meV_per_atom": 17, "band_gap_eV": 0.0, "band_gap_with_spin_orbit_eV": 0.0, "magnetic_order": "antiferromagnetic"}, "notes_on_the_results": {"notes": ["The remaining notes are on the crystal's structure and ground state.", "In its magnetic order, a distortion shifts atoms by up to 0.01 Å, which is averaged out in the structure that is given.", "Spin–orbit coupling takes the ground state's density of states at the Fermi level from 0.27 to 0.33 per eV per atom."]}, "run_times": {"this_property": ["HSE06 single point with band energies (18 atoms, 80 k-points, bands at 13 k-points, spin-polarised): 1.7 h on 16 vCPUs (Intel Xeon).", "PBEsol+U single point, 3 runs (18 atoms, 18 k-points, spin-polarised): 19 s to 3.8 min each on 4 vCPUs (Intel Xeon), summing to 4.9 min.", "PBEsol+U search for the lowest filling of the orbitals (18 atoms, 18 k-points, spin-polarised, light settings): 7.2 min on 4 vCPUs (Intel Xeon).", "HSE06 single point with band energies, with its SCF unconverged, 2 runs (18 atoms, 80 k-points, bands at 13 k-points, spin-polarised): 6.0 to 11 min each on 16 vCPUs (Intel Xeon).", "Together these used 32 vCPU-hours."]}}